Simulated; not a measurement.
{"formula": "PdH2S4O14", "space_group": "P2_1/c", "property": "refractive index and optical absorption", "method": {"name": "r²SCAN+rVV10 by independent particles, moved to HSE06's gap, without excitons, local fields, phonons or spin–orbit coupling", "program": "dft", "known_error": "We have no test on magnets, and in our tests on 54 other crystals with direct gaps over 1.2 eV, it missed the refractive index measured below the gap by 3% on average."}, "notes": ["In a magnet one shift for all transitions is crude, and those within an ion's own shell, which colour many such crystals, are missing. Local fields would lower the index and the absorption most for light polarised perpendicular to its layers. In our tests on four layered semiconductors, that index less the one within the layers was 0.2 to 0.6 too high, so a large birefringence may be half the real one, and a small one many times too small or of the wrong sign.", "The onsets share the error of HSE06's gap. In our one test on a magnet of a 4d or 5d metal HSE06's gap was about 2 eV wider than the measured one, and in 44 magnetic insulators of 3d metals it missed by 0.7 eV on average.", "Coordinates of k are in the reciprocal axes of the conventional cell.", "The remaining notes are on the crystal's structure and ground state.", "Without a U, the gap in r²SCAN+rVV10 of a compound with moments on an open d shell can be several times too narrow.", "r²SCAN+rVV10 can choose the wrong magnetic order, or give one to a crystal that really has none."], "caution": "The crystal's structure or ground state is in some doubt; see the notes after the results.", "values": {"refractive_index_at_long_wavelengths": 1.67, "electronic_permittivity": 2.77, "refractive_index_at_589_nm": 1.69, "refractive_index_at_589_nm_by_polarisation": {"at 9° from c": 1.67, "along b": 1.69, "nearly perpendicular to the bc plane": 1.7}, "birefringence_at_long_wavelengths": 0.03, "birefringence_at_589_nm": 0.029, "abbe_number": 41, "onset_of_direct_absorption_at_1_per_μm_eV": 4.31, "onset_above_band_gap_eV": 0.88, "onset_of_direct_absorption_at_10_per_μm_eV": 4.95, "direct_absorption_at_589_nm_per_μm": 0, "efficiency_of_an_ideal_solar_cell_0.5_μm_thick_by_direct_absorption_percent": 0.0}, "structure": {"cell": {"a": 9.184, "b": 6.803, "c": 9.066, "beta": 116.98}, "sites": [["Pd", "2a", 0, 0, 0], ["H", "4e", 0.4693, 0.2132, 0.5598], ["S", "4e", 0.2035, 0.6818, 0.8843], ["S", "4e", 0.274, 0.1355, 0.6145], ["O", "4e", 0.0686, 0.6873, 0.7188], ["O", "4e", 0.1457, 0.0033, 0.4651], ["O", "4e", 0.1667, 0.2375, 0.1479], ["O", "4e", 0.208, 0.6475, 0.4822], ["O", "4e", 0.3559, 0.2401, 0.0339], ["O", "4e", 0.3595, 0.6226, 0.898], ["O", "4e", 0.3842, 0.0133, 0.7437]], "relaxed_in": "r²SCAN+rVV10", "starting_structure": "a calculated one from the Materials Project"}, "ground_state": {"method": "r²SCAN+rVV10", "program": "dft", "energy_above_hull_meV_per_atom": 0, "magnetic_order": "ferromagnetic", "kind_of_order_is_decided_in_this_method": false}, "notes_on_the_results": {"notes": ["Every transition is moved up by 1.71 eV, which makes the least direct gap 4.28 eV, as in HSE06. The band gap in HSE06 is 3.43 eV, and without a phonon or the flip of a spin nothing is absorbed between the two.", "The transition across r²SCAN+rVV10's least direct gap, at the zone-boundary point k = (0.5, 0, 0), is forbidden or nearly so: its Kane energy 2|p|²/m is under 0.01 eV. No transition at that point up to 3.0 eV higher has a mean Kane energy of 1 eV.", "Some polarisation reaches 1 per μm at 4.29 eV, and at 4.64 eV all of them do, a spread of 0.35 eV. The first polarisation lies at 8° from c and the last at 10° from a, 66° apart.", "Up to 11 eV, the mean ε₂, smoothed by 0.1 eV, has peaks of 1.7 at 5.1 eV and 0.57 at 7.2 eV.", "The remaining notes are on the crystal's structure and ground state.", "The magnetic order is undecided, since the lowest states are too close to rank with confidence."]}, "run_times": {"this_property": ["HSE06 single point with band energies (42 atoms, 20 k-points, bands at 7 k-points, spin-polarised): 83 s on 16 vCPUs (AMD EPYC).", "r²SCAN+rVV10 single point with independent-particle optics, 2 runs (42 atoms, 80 k-points, spin-polarised): 70 s (1 k-point for the optics, 73 empty bands) and 32 min (124 empty bands, k·p interpolation between the k-points) on 16 vCPUs (AMD EPYC).", "Together these used 9.2 vCPU-hours."]}}